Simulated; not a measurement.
{"series": "Au adatoms at steps of Au", "what_changes": "the step", "about": "These values are gathered from the members' own records, and the series may have further members that aren't given here. A pair of members is compared in the methods that have both. The methods disagree on it if two put it in opposite orders, each by more than any stated margin, and it's otherwise too close to tell if one is within that margin. Signs are counted likewise. A percentage is null where the mean size is within the margin. Agreement between methods doesn't show that they're right.", "quantities": [{"quantity": "barrier for hopping along the step's foot, in eV", "methods_and_checks": ["Plane-wave PAW in the DFT code. Sites and paths were searched on a learned potential that was corrected to each member's first method, and were converged in every semilocal one, while any hybrid's values are single points. The steps lie only four to six rows apart, and wider terraces weren't tried. That, the slab's thinness and its k-mesh can each move a small value by a large part of itself. A barrier for hopping is the highest saddle on the lowest route that was found from the adatom's lowest site to a copy of it, less that site's energy. Against 5 measured barriers along steps, r²SCAN+rVV10's median error is 35% (0.27 eV), and against 10 measured Ehrlich–Schwoebel barriers it is 0.15 eV (120% of their mean size), with 0.68 eV the worst. PBEsol's are 39% and 136%, and RPBE's 30% and 98%. Always guessing the median measured value would err by 18% and 0.05 eV (44%), so both miss our marks. It was noticed afterwards that one measured descent probably counts from a trap at the step's brink. Counted so, r²SCAN+rVV10's median error falls to 0.10 eV (85%), which still misses. Real steps have kinks, at which descent can be easier."], "members": [{"member": "a B step (with a triangular microfacet) of Au(111)", "r²SCAN+rVV10": 0.38, "PBEsol": 0.411, "RPBE": 0.258}, {"member": "a close-packed step of Au(100)", "r²SCAN+rVV10": 0.442, "PBEsol": 0.477, "RPBE": 0.332}, {"member": "an A step (with a square microfacet) of Au(111)", "r²SCAN+rVV10": 0.489, "PBEsol": 0.529, "RPBE": 0.414}], "agreement": {"margin": 0.02, "all methods": {"on_each_member's_sign": {"agree": 3, "disagree": 0}, "on_each_pair's_order": {"agree": 3, "disagree": 0}}, "PBEsol against r²SCAN+rVV10": {"on_each_member's_sign": {"agree": 3, "disagree": 0}, "on_each_pair's_order": {"agree": 3, "disagree": 0}, "mean_difference": 0.0353, "mean_absolute_difference_as_percent_of_the_mean_size": 8.1, "mean_absolute_difference_in_changes_between_members_as_percent_of_their_mean_size": 8.3}, "RPBE against r²SCAN+rVV10": {"on_each_member's_sign": {"agree": 3, "disagree": 0}, "on_each_pair's_order": {"agree": 3, "disagree": 0}, "mean_difference": -0.102, "mean_absolute_difference_as_percent_of_the_mean_size": 23.4, "mean_absolute_difference_in_changes_between_members_as_percent_of_their_mean_size": 43.1}}}, {"quantity": "Ehrlich–Schwoebel barrier, by a hop, in eV", "methods_and_checks": ["Plane-wave PAW in the DFT code. Sites and paths were searched on a learned potential that was corrected to each member's first method, and were converged in every semilocal one, while any hybrid's values are single points. The steps lie only four to six rows apart, and wider terraces weren't tried. That, the slab's thinness and its k-mesh can each move a small value by a large part of itself. An Ehrlich–Schwoebel barrier is the descent's saddle less that of the terrace's hop. Against 5 measured barriers along steps, r²SCAN+rVV10's median error is 35% (0.27 eV), and against 10 measured Ehrlich–Schwoebel barriers it is 0.15 eV (120% of their mean size), with 0.68 eV the worst. PBEsol's are 39% and 136%, and RPBE's 30% and 98%. Always guessing the median measured value would err by 18% and 0.05 eV (44%), so both miss our marks. It was noticed afterwards that one measured descent probably counts from a trap at the step's brink. Counted so, r²SCAN+rVV10's median error falls to 0.10 eV (85%), which still misses. Real steps have kinks, at which descent can be easier."], "members": [{"member": "a B step (with a triangular microfacet) of Au(111)", "r²SCAN+rVV10": 0.051, "PBEsol": 0.022, "RPBE": -0.074}, {"member": "a close-packed step of Au(100)", "r²SCAN+rVV10": 0.128, "PBEsol": 0.083, "RPBE": 0.002}, {"member": "an A step (with a square microfacet) of Au(111)", "r²SCAN+rVV10": 0.004, "PBEsol": 0.011, "RPBE": -0.1}], "agreement": {"margin": 0.02, "all methods": {"on_each_member's_sign": {"agree": 0, "disagree": 1, "too_close_to_tell": 2}, "on_each_pair's_order": {"agree": 2, "disagree": 0, "too_close_to_tell": 1}}, "PBEsol against r²SCAN+rVV10": {"on_each_member's_sign": {"agree": 2, "disagree": 0, "too_close_to_tell": 1}, "on_each_pair's_order": {"agree": 2, "disagree": 0, "too_close_to_tell": 1}, "mean_difference": -0.0223, "mean_absolute_difference_as_percent_of_the_mean_size": 44.3, "mean_absolute_difference_in_changes_between_members_as_percent_of_their_mean_size": 41.9}, "RPBE against r²SCAN+rVV10": {"on_each_member's_sign": {"agree": 0, "disagree": 1, "too_close_to_tell": 2}, "on_each_pair's_order": {"agree": 3, "disagree": 0}, "mean_difference": -0.118, "mean_absolute_difference_as_percent_of_the_mean_size": 194.0, "mean_absolute_difference_in_changes_between_members_as_percent_of_their_mean_size": 17.7}}}, {"quantity": "Ehrlich–Schwoebel barrier, by exchange, in eV", "methods_and_checks": ["Plane-wave PAW in the DFT code. Sites and paths were searched on a learned potential that was corrected to each member's first method, and were converged in every semilocal one, while any hybrid's values are single points. The steps lie only four to six rows apart, and wider terraces weren't tried. That, the slab's thinness and its k-mesh can each move a small value by a large part of itself. An Ehrlich–Schwoebel barrier is the descent's saddle less that of the terrace's hop. Against 5 measured barriers along steps, r²SCAN+rVV10's median error is 35% (0.27 eV), and against 10 measured Ehrlich–Schwoebel barriers it is 0.15 eV (120% of their mean size), with 0.68 eV the worst. PBEsol's are 39% and 136%, and RPBE's 30% and 98%. Always guessing the median measured value would err by 18% and 0.05 eV (44%), so both miss our marks. It was noticed afterwards that one measured descent probably counts from a trap at the step's brink. Counted so, r²SCAN+rVV10's median error falls to 0.10 eV (85%), which still misses. Real steps have kinks, at which descent can be easier."], "members": [{"member": "a B step (with a triangular microfacet) of Au(111)", "r²SCAN+rVV10": 0.045, "PBEsol": 0.091, "RPBE": 0.069}, {"member": "a close-packed step of Au(100)", "r²SCAN+rVV10": -0.154, "PBEsol": -0.118, "RPBE": -0.028}, {"member": "an A step (with a square microfacet) of Au(111)", "r²SCAN+rVV10": -0.075, "PBEsol": -0.031, "RPBE": -0.079}], "agreement": {"margin": 0.02, "all methods": {"on_each_member's_sign": {"agree": 3, "disagree": 0}, "on_each_pair's_order": {"agree": 2, "disagree": 1}}, "PBEsol against r²SCAN+rVV10": {"on_each_member's_sign": {"agree": 3, "disagree": 0}, "on_each_pair's_order": {"agree": 3, "disagree": 0}, "mean_difference": 0.042, "mean_absolute_difference_as_percent_of_the_mean_size": 46.0, "mean_absolute_difference_in_changes_between_members_as_percent_of_their_mean_size": 5.0}, "RPBE against r²SCAN+rVV10": {"on_each_member's_sign": {"agree": 3, "disagree": 0}, "on_each_pair's_order": {"agree": 2, "disagree": 1}, "mean_difference": 0.0487, "mean_absolute_difference_as_percent_of_the_mean_size": 56.2, "mean_absolute_difference_in_changes_between_members_as_percent_of_their_mean_size": 65.3}}}, {"quantity": "energy at the step's foot, from the terrace, in eV", "methods_and_checks": ["Plane-wave PAW in the DFT code. Sites and paths were searched on a learned potential that was corrected to each member's first method, and were converged in every semilocal one, while any hybrid's values are single points. The steps lie only four to six rows apart, and wider terraces weren't tried. That, the slab's thinness and its k-mesh can each move a small value by a large part of itself. It is negative where the step's foot binds the adatom more strongly than the terrace does. It wasn't checked against measurements."], "members": [{"member": "a B step (with a triangular microfacet) of Au(111)", "r²SCAN+rVV10": -0.717, "PBEsol": -0.689, "RPBE": -0.406}, {"member": "a close-packed step of Au(100)", "r²SCAN+rVV10": -0.195, "PBEsol": -0.184, "RPBE": -0.054}, {"member": "an A step (with a square microfacet) of Au(111)", "r²SCAN+rVV10": -0.792, "PBEsol": -0.76, "RPBE": -0.517}], "agreement": {"margin": 0.02, "all methods": {"on_each_member's_sign": {"agree": 3, "disagree": 0}, "on_each_pair's_order": {"agree": 3, "disagree": 0}}, "PBEsol against r²SCAN+rVV10": {"on_each_member's_sign": {"agree": 3, "disagree": 0}, "on_each_pair's_order": {"agree": 3, "disagree": 0}, "mean_difference": 0.0237, "mean_absolute_difference_as_percent_of_the_mean_size": 4.2, "mean_absolute_difference_in_changes_between_members_as_percent_of_their_mean_size": 3.5}, "RPBE against r²SCAN+rVV10": {"on_each_member's_sign": {"agree": 3, "disagree": 0}, "on_each_pair's_order": {"agree": 3, "disagree": 0}, "mean_difference": 0.242, "mean_absolute_difference_as_percent_of_the_mean_size": 42.7, "mean_absolute_difference_in_changes_between_members_as_percent_of_their_mean_size": 28.5}}}, {"quantity": "adsorption energy at the step's foot, in eV", "methods_and_checks": ["Plane-wave PAW in the DFT code. Sites and paths were searched on a learned potential that was corrected to each member's first method, and were converged in every semilocal one, while any hybrid's values are single points. The steps lie only four to six rows apart, and wider terraces weren't tried. That, the slab's thinness and its k-mesh can each move a small value by a large part of itself. An adsorption energy is from the clean slab and the free atom, and is negative where the atom binds. Against 26 measured adsorption energies of metal atoms, nearly all on metals, r²SCAN+rVV10's median error is 26% (0.53 eV; always guessing the measured median gives 15%), and it binds too strongly in 21. That misses our mark of 10%."], "members": [{"member": "a B step (with a triangular microfacet) of Au(111)", "r²SCAN+rVV10": -3.587, "PBEsol": -3.492, "RPBE": -2.286}, {"member": "a close-packed step of Au(100)", "r²SCAN+rVV10": -3.611, "PBEsol": -3.524, "RPBE": -2.337}, {"member": "an A step (with a square microfacet) of Au(111)", "r²SCAN+rVV10": -3.627, "PBEsol": -3.525, "RPBE": -2.364}], "agreement": {"margin": 0.02, "all methods": {"on_each_member's_sign": {"agree": 3, "disagree": 0}, "on_each_pair's_order": {"agree": 2, "disagree": 0, "too_close_to_tell": 1}}, "PBEsol against r²SCAN+rVV10": {"on_each_member's_sign": {"agree": 3, "disagree": 0}, "on_each_pair's_order": {"agree": 2, "disagree": 0, "too_close_to_tell": 1}, "mean_difference": 0.0947, "mean_absolute_difference_as_percent_of_the_mean_size": 2.6, "mean_absolute_difference_in_changes_between_members_as_percent_of_their_mean_size": 37.5}, "RPBE against r²SCAN+rVV10": {"on_each_member's_sign": {"agree": 3, "disagree": 0}, "on_each_pair's_order": {"agree": 2, "disagree": 0, "too_close_to_tell": 1}, "mean_difference": 1.28, "mean_absolute_difference_as_percent_of_the_mean_size": 35.5, "mean_absolute_difference_in_changes_between_members_as_percent_of_their_mean_size": 95.0}}}]}